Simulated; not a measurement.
{"series": "Wet etching by H₃PO₄, with no further water molecules: Si–OSi(OH)₃, with OH or F on the centre", "what_changes": "the number of F groups on the centre", "about": "These values are gathered from the members' own records, and the series may have further members that aren't given here. A pair of members is compared in the methods that have both. The methods disagree on it if two put it in opposite orders, each by more than any stated margin, and it's otherwise too close to tell if one is within that margin. Signs are counted likewise. A percentage is null where the mean size is within the margin. Agreement between methods doesn't show that they're right.", "quantities": [{"quantity": "the free-energy barrier at 25 °C, in kJ/mol, as the largest rise from the separate reactants, their complex or an intermediate", "methods_and_checks": ["Each cluster is a free molecule, whose name gives the bond that breaks after a dash, or as atoms 1 and 2 of its SMILES, and one step's rate isn't a film's etch rate. The functionals' values are def2-TZVPD single points by PySCF 2.15.1, in SMD water unless another continuum is named, on B3LYP-D4's structures, which a learned potential proposed, and with B3LYP-D4's vibrations. Any CCSD(T) is Psi4 1.11's DLPNO, with MP2's correction to the basis limit and ωB97M-V's solvation. The separate reactants are the cluster alone, and the etchant with its waters, each at 1 mol/L but for water, which is pure. Every method's barrier is along the path whose top is the lowest found by ωB97M-V, though it may start from a minimum beside that path, and every method's highest free energy is on that same path, which needn't be the lowest by the other methods. These calculations missed their check against measurements. ωB97M-V's barriers are 13 kJ/mol (17%) off on average for molecules in water, and order 49 of 53 clearly different pairs rightly, but its differences are about as far off as the measured ones are large. Against films' etch rates it's 27 kJ/mol (30%) off for Si, Ge and their compounds, and 44 (54%) too low for metals' oxides. It orders only 24 of 35 clear pairs of films rightly, and wrongly makes nitride faster than silica in dilute HF, and Ge slower than Si in H₂O₂."], "members": [{"member": "Si(OH)₃–OSi(OH)₃", "note": "Associative. Its record lists a doubt.", "ωB97M-V": 79.7, "PBE0-D3(BJ)": 84.3, "r²SCAN-D4": 80.7, "LC-ωPBE-D3(BJ)": 77.7, "ωB97M-V in C-PCM": 78.3}, {"member": "Si(OH)₂F–OSi(OH)₃", "note": "Associative.", "ωB97M-V": 61.0, "PBE0-D3(BJ)": 61.8, "r²SCAN-D4": 59.3, "LC-ωPBE-D3(BJ)": 56.9, "ωB97M-V in C-PCM": 60.1}, {"member": "SiF₃–OSi(OH)₃", "note": "Associative.", "ωB97M-V": 56.2, "PBE0-D3(BJ)": 57.9, "r²SCAN-D4": 54.9, "LC-ωPBE-D3(BJ)": 57.4, "ωB97M-V in C-PCM": 59.6}], "agreement": {"margin": 4.0, "all methods": {"on_each_member's_sign": {"agree": 3, "disagree": 0}, "on_each_pair's_order": {"agree": 2, "disagree": 0, "too_close_to_tell": 1}}, "PBE0-D3(BJ) against ωB97M-V": {"on_each_member's_sign": {"agree": 3, "disagree": 0}, "on_each_pair's_order": {"agree": 2, "disagree": 0, "too_close_to_tell": 1}, "mean_difference": 2.37, "mean_absolute_difference_as_percent_of_the_mean_size": 3.6, "mean_absolute_difference_in_changes_between_members_as_percent_of_their_mean_size": 16.2}, "r²SCAN-D4 against ωB97M-V": {"on_each_member's_sign": {"agree": 3, "disagree": 0}, "on_each_pair's_order": {"agree": 3, "disagree": 0}, "mean_difference": -0.667, "mean_absolute_difference_as_percent_of_the_mean_size": 2.0, "mean_absolute_difference_in_changes_between_members_as_percent_of_their_mean_size": 11.5}, "LC-ωPBE-D3(BJ) against ωB97M-V": {"on_each_member's_sign": {"agree": 3, "disagree": 0}, "on_each_pair's_order": {"agree": 2, "disagree": 0, "too_close_to_tell": 1}, "mean_difference": -1.63, "mean_absolute_difference_as_percent_of_the_mean_size": 3.7, "mean_absolute_difference_in_changes_between_members_as_percent_of_their_mean_size": 22.6}, "ωB97M-V in C-PCM against ωB97M-V": {"on_each_member's_sign": {"agree": 3, "disagree": 0}, "on_each_pair's_order": {"agree": 2, "disagree": 0, "too_close_to_tell": 1}, "mean_difference": 0.367, "mean_absolute_difference_as_percent_of_the_mean_size": 2.9, "mean_absolute_difference_in_changes_between_members_as_percent_of_their_mean_size": 20.4}}}, {"quantity": "the path's highest free energy above the separate reactants at 25 °C, in kJ/mol", "methods_and_checks": ["Each cluster is a free molecule, whose name gives the bond that breaks after a dash, or as atoms 1 and 2 of its SMILES, and one step's rate isn't a film's etch rate. The functionals' values are def2-TZVPD single points by PySCF 2.15.1, in SMD water unless another continuum is named, on B3LYP-D4's structures, which a learned potential proposed, and with B3LYP-D4's vibrations. Any CCSD(T) is Psi4 1.11's DLPNO, with MP2's correction to the basis limit and ωB97M-V's solvation. The separate reactants are the cluster alone, and the etchant with its waters, each at 1 mol/L but for water, which is pure. Every method's barrier is along the path whose top is the lowest found by ωB97M-V, though it may start from a minimum beside that path, and every method's highest free energy is on that same path, which needn't be the lowest by the other methods. These calculations missed their check against measurements. ωB97M-V's barriers are 13 kJ/mol (17%) off on average for molecules in water, and order 49 of 53 clearly different pairs rightly, but its differences are about as far off as the measured ones are large. Against films' etch rates it's 27 kJ/mol (30%) off for Si, Ge and their compounds, and 44 (54%) too low for metals' oxides. It orders only 24 of 35 clear pairs of films rightly, and wrongly makes nitride faster than silica in dilute HF, and Ge slower than Si in H₂O₂."], "members": [{"member": "Si(OH)₃–OSi(OH)₃", "ωB97M-V": 76.0, "PBE0-D3(BJ)": 72.8, "r²SCAN-D4": 68.7, "LC-ωPBE-D3(BJ)": 72.7, "ωB97M-V in C-PCM": 68.0}, {"member": "Si(OH)₂F–OSi(OH)₃", "ωB97M-V": 61.0, "PBE0-D3(BJ)": 56.2, "r²SCAN-D4": 53.4, "LC-ωPBE-D3(BJ)": 56.9, "ωB97M-V in C-PCM": 55.9}, {"member": "SiF₃–OSi(OH)₃", "ωB97M-V": 56.2, "PBE0-D3(BJ)": 57.9, "r²SCAN-D4": 54.9, "LC-ωPBE-D3(BJ)": 57.4, "ωB97M-V in C-PCM": 59.6}], "agreement": {"margin": 4.0, "all methods": {"on_each_member's_sign": {"agree": 3, "disagree": 0}, "on_each_pair's_order": {"agree": 2, "disagree": 0, "too_close_to_tell": 1}}, "PBE0-D3(BJ) against ωB97M-V": {"on_each_member's_sign": {"agree": 3, "disagree": 0}, "on_each_pair's_order": {"agree": 2, "disagree": 0, "too_close_to_tell": 1}, "mean_difference": -2.1, "mean_absolute_difference_as_percent_of_the_mean_size": 5.0, "mean_absolute_difference_in_changes_between_members_as_percent_of_their_mean_size": 32.8}, "r²SCAN-D4 against ωB97M-V": {"on_each_member's_sign": {"agree": 3, "disagree": 0}, "on_each_pair's_order": {"agree": 2, "disagree": 0, "too_close_to_tell": 1}, "mean_difference": -5.4, "mean_absolute_difference_as_percent_of_the_mean_size": 8.4, "mean_absolute_difference_in_changes_between_members_as_percent_of_their_mean_size": 31.8}, "LC-ωPBE-D3(BJ) against ωB97M-V": {"on_each_member's_sign": {"agree": 3, "disagree": 0}, "on_each_pair's_order": {"agree": 2, "disagree": 0, "too_close_to_tell": 1}, "mean_difference": -2.07, "mean_absolute_difference_as_percent_of_the_mean_size": 4.5, "mean_absolute_difference_in_changes_between_members_as_percent_of_their_mean_size": 26.8}, "ωB97M-V in C-PCM against ωB97M-V": {"on_each_member's_sign": {"agree": 3, "disagree": 0}, "on_each_pair's_order": {"agree": 2, "disagree": 0, "too_close_to_tell": 1}, "mean_difference": -3.23, "mean_absolute_difference_as_percent_of_the_mean_size": 8.5, "mean_absolute_difference_in_changes_between_members_as_percent_of_their_mean_size": 57.6}}}, {"quantity": "the free energy of the whole reaction with the neutral reagent, between separate molecules with no explicit water at 25 °C, in kJ/mol", "methods_and_checks": ["Each cluster is a free molecule, whose name gives the bond that breaks after a dash, or as atoms 1 and 2 of its SMILES, and one step's rate isn't a film's etch rate. The functionals' values are def2-TZVPD single points by PySCF 2.15.1, in SMD water unless another continuum is named, on B3LYP-D4's structures, which a learned potential proposed, and with B3LYP-D4's vibrations. Any CCSD(T) is Psi4 1.11's DLPNO, with MP2's correction to the basis limit and ωB97M-V's solvation. The separate reactants are the cluster alone, and the etchant with its waters, each at 1 mol/L but for water, which is pure.", "Against eight measured equilibria, ωB97M-V's net reactions are 28 kJ/mol (109%) too favourable for the four in which HF replaces a borate's OH, and 6 (47%) off on average for the rest."], "members": [{"member": "Si(OH)₃–OSi(OH)₃", "ωB97M-V": 7.5, "PBE0-D3(BJ)": 7.2, "r²SCAN-D4": 7.6, "LC-ωPBE-D3(BJ)": 7.4, "CCSD(T)": 7.5, "ωB97M-V in C-PCM": 6.6}, {"member": "Si(OH)₂F–OSi(OH)₃", "ωB97M-V": 15.3, "PBE0-D3(BJ)": 15.3, "r²SCAN-D4": 15.9, "LC-ωPBE-D3(BJ)": 15.0, "CCSD(T)": 15.6, "ωB97M-V in C-PCM": 17.3}, {"member": "SiF₃–OSi(OH)₃", "ωB97M-V": 23.7, "PBE0-D3(BJ)": 23.8, "r²SCAN-D4": 23.9, "LC-ωPBE-D3(BJ)": 24.0, "CCSD(T)": 24.0, "ωB97M-V in C-PCM": 25.8}], "agreement": {"margin": 4.0, "all methods": {"on_each_member's_sign": {"agree": 3, "disagree": 0}, "on_each_pair's_order": {"agree": 3, "disagree": 0}}, "PBE0-D3(BJ) against ωB97M-V": {"on_each_member's_sign": {"agree": 3, "disagree": 0}, "on_each_pair's_order": {"agree": 3, "disagree": 0}, "mean_difference": -0.0667, "mean_absolute_difference_as_percent_of_the_mean_size": 0.9, "mean_absolute_difference_in_changes_between_members_as_percent_of_their_mean_size": 2.5}, "r²SCAN-D4 against ωB97M-V": {"on_each_member's_sign": {"agree": 3, "disagree": 0}, "on_each_pair's_order": {"agree": 3, "disagree": 0}, "mean_difference": 0.3, "mean_absolute_difference_as_percent_of_the_mean_size": 1.9, "mean_absolute_difference_in_changes_between_members_as_percent_of_their_mean_size": 3.1}, "LC-ωPBE-D3(BJ) against ωB97M-V": {"on_each_member's_sign": {"agree": 3, "disagree": 0}, "on_each_pair's_order": {"agree": 3, "disagree": 0}, "mean_difference": -0.0333, "mean_absolute_difference_as_percent_of_the_mean_size": 1.5, "mean_absolute_difference_in_changes_between_members_as_percent_of_their_mean_size": 3.7}, "CCSD(T) against ωB97M-V": {"on_each_member's_sign": {"agree": 3, "disagree": 0}, "on_each_pair's_order": {"agree": 3, "disagree": 0}, "mean_difference": 0.2, "mean_absolute_difference_as_percent_of_the_mean_size": 1.3, "mean_absolute_difference_in_changes_between_members_as_percent_of_their_mean_size": 1.9}, "ωB97M-V in C-PCM against ωB97M-V": {"on_each_member's_sign": {"agree": 3, "disagree": 0}, "on_each_pair's_order": {"agree": 3, "disagree": 0}, "mean_difference": 1.07, "mean_absolute_difference_as_percent_of_the_mean_size": 10.8, "mean_absolute_difference_in_changes_between_members_as_percent_of_their_mean_size": 18.5}}}]}